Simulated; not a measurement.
{"formula": "TaSe2", "space_group": "P-3m1", "property": "Bader charges", "method": {"name": "r²SCAN+rVV10, with Bader's analysis of the density", "program": "our DFT code", "known_error": "In our tests on over 100 crystals, our DFT code's and VASP's mean charges of an element differed by 0.01 e in the median, and by about 0.3 e at most, in perchlorates, where our DFT code's match a calculation with all the electrons."}, "notes": ["A Bader charge is not an oxidation state: in a salt it's usually smaller, and in an alloy it also counts how the atoms share the space.", "Our own script averages the atoms' charges, and gives any maximum of the density on a bond between two like atoms of a non-metal or metalloid to those atoms.", "Electrons between the atoms, as in an electride, count as an atom's unless the density has a maximum there.", "The values leave out spin–orbit coupling."], "values": {"mean_charges_e": {"Ta": 1.71, "Se": -0.86}, "mean_basin_volumes_Å3": {"Ta": 13.5, "Se": 26.4}}, "structure": {"cell": {"a": 3.485, "c": 6.306}, "sites": [["Ta", "1a", 0, 0, 0], ["Se", "2d", "1/3", "2/3", 0.2592]], "relaxed_in": "r²SCAN+rVV10", "starting_structure": "a calculated one from the Materials Project"}, "ground_state": {"method": "r²SCAN+rVV10", "program": "our DFT code", "energy_above_hull_meV_per_atom": 28, "magnetic_order": "none"}, "notes_on_the_results": {"notes": ["The remaining notes are on the crystal's structure and ground state.", "The crystal lies 28 meV per atom above another structure of this formula, a measured one (COD 2310532) in space group P6_3/mmc."]}, "run_times": {"this_property": ["Our DFT code, r²SCAN+rVV10 single point with Bader charges (3 atoms, 3,600 k-points): 25 s on 4 vCPUs (AMD EPYC)."]}}